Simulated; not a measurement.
{"series": "Ir(cyclo[CCH2CH2CHCHCH2CH2CH])* → Ir* + cyclo[CCH2CH2CHCHCH2CH2CH]* on Ir(211)", "what_changes": "the layer that covers the face", "about": "These values are gathered from the members' own records, and the series may have further members that aren't given here. A pair of members is compared in the methods that have both. The methods disagree on it if two put it in opposite orders, each by more than any stated margin, and it's otherwise too close to tell if one is within that margin. Signs are counted likewise. A percentage is null where the mean size is within the margin. Agreement between methods doesn't show that they're right.", "quantities": [{"quantity": "the top above the reactants, in eV", "methods_and_checks": ["Plane-wave PAW DFT. rev-vdW-DF2 made the structures and vibrations, from starts that learned potentials proposed, and r²SCAN+rVV10, optB88-vdW and RPBE are single points on those structures. optB88-vdW is close kin to rev-vdW-DF2, so their agreement shows little. RPBE has no dispersion, so it binds large fragments too weakly, to the slab and to each other. A star marks what is adsorbed. Energies are electronic, with no zero-point energy unless they say so. PET-MAD ran with D3 dispersion. A covered cell keeps its whole layer, and no barrier to getting through that is counted. Against 15 barriers of small molecules on Ru, Rh, Ir and NiAl, derived from measurements (three are those of functionals that match molecular beams, one of them RPBE), the mean absolute error was 0.41 eV (46% of the mean size) in rev-vdW-DF2, 0.50 (55%) in r²SCAN+rVV10, 0.35 (39%) in optB88-vdW and 0.16 (18%) in RPBE. On average rev-vdW-DF2 put the 7 from the gas 0.56 eV (77%) too low, the 5 splittings on the surface 0.29 eV (31%) too low and the 3 recombinations 0.28 eV (22%) too high. In rev-vdW-DF2, 29 differences between them of over 0.2 eV (0.87 on average) were 58% off, and 86% had the right sign. So rev-vdW-DF2 missed our pass mark (0.2 eV and 25%, with differences under 50% off and 85% right in sign). RPBE met it. Trends between faces are barely tested. No measured case had a halogen, a precursor or a large ligand, or was on Mo or a silicide. That check is of clean faces. Among spectators only two values were checked, water's binding among O on Ru and CO's barrier to burning among O on Rh (with 0.44 of a layer, against the measured 0.5), and the mean absolute error was 0.18 eV (20% of the mean size) in rev-vdW-DF2, 0.33 (37%) in r²SCAN+rVV10, 0.18 (21%) in optB88-vdW and 0.27 (30%) in RPBE. These are too few for a pass."], "members": [{"member": "none", "rev-vdW-DF2": 1.82, "r²SCAN+rVV10": 1.94, "optB88-vdW": 1.72, "RPBE": 1.71}, {"member": "O*, 4 in the cell, or 3.7 a nm²", "note": "On the lowest proposed path DFT found no saddle, and its products relaxed straight back to the reactants. The path may rise further, so the barrier is a lower bound for it.", "rev-vdW-DF2": 2.6, "r²SCAN+rVV10": 2.66, "optB88-vdW": 2.67, "RPBE": 3.04}], "agreement": {"margin": 0.05, "all methods but RPBE": {"on_each_member's_sign": {"agree": 2, "disagree": 0}, "on_each_pair's_order": {"agree": 1, "disagree": 0}}, "all methods": {"on_each_member's_sign": {"agree": 2, "disagree": 0}, "on_each_pair's_order": {"agree": 1, "disagree": 0}}, "r²SCAN+rVV10 against rev-vdW-DF2": {"on_each_member's_sign": {"agree": 2, "disagree": 0}, "on_each_pair's_order": {"agree": 1, "disagree": 0}, "mean_difference": 0.09, "mean_absolute_difference_as_percent_of_the_mean_size": 4.1, "mean_absolute_difference_in_changes_between_members_as_percent_of_their_mean_size": 7.7}, "optB88-vdW against rev-vdW-DF2": {"on_each_member's_sign": {"agree": 2, "disagree": 0}, "on_each_pair's_order": {"agree": 1, "disagree": 0}, "mean_difference": -0.015, "mean_absolute_difference_as_percent_of_the_mean_size": 3.8, "mean_absolute_difference_in_changes_between_members_as_percent_of_their_mean_size": 21.8}, "RPBE against rev-vdW-DF2": {"on_each_member's_sign": {"agree": 2, "disagree": 0}, "on_each_pair's_order": {"agree": 1, "disagree": 0}, "mean_difference": 0.165, "mean_absolute_difference_as_percent_of_the_mean_size": 12.4, "mean_absolute_difference_in_changes_between_members_as_percent_of_their_mean_size": 70.5}}}]}